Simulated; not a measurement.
{"formula": "CsIn(CO3)2", "space_group": "R-3", "property": "relaxed structure and formation energy", "method": {"name": "r²SCAN", "program": "dft", "known_error": "On oxides and halides in our tests, it missed measured formation enthalpies by 0.07 eV per atom and volumes by 1% on average. Its competing phases and elements may have used any of our builds. Put on one zero, their energies agreed within 0.13 meV per atom in nine of ten, but about one magnetic run in fifty ended in another state."}, "notes": ["A learned potential took the relaxation's first steps, and DFT finished it. No distortion of lower symmetry was looked for, except any that an order of spins or orbitals brings, so the crystal may be unstable against one.", "The hull is built from a list of measured and predicted phases of these elements, in the same method. Most of those were relaxed by a learned potential and then loosely by DFT, which in a few left the potential's cell as it was.", "Our list of phases has no other structure of this formula, so none was compared.", "The gap in r²SCAN is typically 20 to 30% too narrow, by our tests."], "values": {"formation_energy_eV_per_atom": -1.731, "energy_above_hull_meV_per_atom": 0, "cohesive_energy_eV_per_atom": 5.27, "band_gap_eV": 4.07, "gap_is_direct": false, "least_direct_gap_eV": 4.6, "density_g_per_cm3": 4.02, "volume_Å3_per_atom": 15.19, "magnetic_order": "none", "dimensions_of_bonding": 3, "is_polar": false, "nearest_neighbours_Å": {"C–O": 1.29, "In–O": 2.16, "Cs–O": 3.05}, "neighbours": {"Cs": "6 O at 3.05 Å [6 more O at 3.77 Å]", "In": "6 O at 2.16 Å [InO₆ octahedron]", "C": "3 O at 1.29 Å", "O": "1 C at 1.29 Å, 1 In at 2.16 Å (C–O–In 129°) and 1 Cs at 3.05 Å"}, "lowest_mixture_of_other_formulas": [{"formula": "Cs2C2O5", "space_group": "P2_1", "share_of_atoms": 0.45, "formation_energy_eV_per_atom": -1.755, "structure_is_from": "our own calculations"}, {"formula": "CO2", "space_group": "Pa-3", "share_of_atoms": 0.3, "formation_energy_eV_per_atom": -1.365, "structure_is_from": "the Materials Project"}, {"formula": "In2O3", "space_group": "Ia-3", "share_of_atoms": 0.25, "formation_energy_eV_per_atom": -1.851, "structure_is_from": "the Materials Project"}], "energy_above_that_mixture_meV_per_atom": -69}, "structure": {"cell": {"a": 4.999, "c": 21.054}, "sites": [["Cs", "3a", 0, 0, 0], ["In", "3b", 0, 0, 0.5], ["C", "6c", 0, 0, 0.2234], ["O", "18f", 0.0391, 0.2744, 0.2253]], "relaxed_in": "r²SCAN", "before_relaxation": {"source": "a guess, made by putting other elements into another crystal's structure, and relaxing or resizing it with learned potentials", "space_group": "R-3", "cell": {"a": 4.994, "c": 21.103}, "sites": [["Cs", "3a", 0, 0, 0], ["In", "3b", 0, 0, 0.5], ["C", "6c", 0, 0, 0.2233], ["O", "18f", 0.0373, 0.2739, 0.2252]]}}, "notes_on_the_results": {"notes": ["Through its 6 O, In shares corners with 6 C. Through its 3 O, C shares corners with 3 In. That count leaves out Cs.", "The formation energy is relative to bcc Cs, tetragonal In, graphite and O₂ molecules.", "The relaxed crystal is itself among the listed phases, one built by analogy with a form of NaInC₂O₆.", "No moments survive from a start with parallel spins.", "The band gap is indirect, from the zone-boundary point k = (0.5, 0, 0.5) to Γ. The least direct gap lies at Γ. Here k is in the reciprocal axes of the conventional cell."]}, "run_times": {"relaxation_and_ground_state": ["The learned potential PET-MAD, first guess at the structure, which DFT may not use (10 atoms): 9 s on 4 vCPUs (AMD EPYC).", "r²SCAN single point, 2 runs (10 atoms): 10 s (81 k-points, spin-polarised) and 11 s (256 k-points) on 4 vCPUs (Intel Xeon).", "r²SCAN relaxation (10 atoms, 81 k-points, 5 steps): 11 s on 4 vCPUs (Intel Xeon).", "r²SCAN single point with band energies, 2 runs (10 atoms, 81 k-points): 12 s (bands at 35 k-points) and 17 s (bands at 78 k-points) on 4 vCPUs (Intel Xeon).", "Together these used 4.7 vCPU-minutes."]}}